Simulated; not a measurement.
{"subject": "Diffusion of Au along the coincidence interface of Cu(111) with β-Si3N4(0001)", "series": ["Solutes and the host's own atoms diffusing along the coincidence interface of Cu(111) with β-Si3N4(0001), in which the moving element changes", "Diffusion of Au along interfaces of Cu (fcc), in which the liner or cap changes"], "method": "Plane-wave PAW r²SCAN, at a cutoff of 510 eV, with no spin–orbit coupling, zero-point energy, tunnelling or entropy. The periodic cell has 116 sites and one defect, 7.6 Å from its images. Its size is fixed, as are the atoms at its second interface, 14.0 Å away through the Cu and 11.9 Å on the other side. The perfect crystal's cell has 108 sites, and meshes that are about as dense. A learned potential proposed the defect's forms and the hops between them, some of several atoms at once, from 4.5 Å into the Cu, where heights are negative, to 1.0 Å beyond the interface. The guest wasn't tried on the sites of the Si3N4 or inside that, where it may lie lower. An optimiser of ours then relaxed on r²SCAN's forces the forms that might be lowest, and the forms and saddles of the lowest routes, aiming at 0.03 eV/Å, on 6 k-points and with a Gaussian smearing of 0.25 eV. Those runs had no spin. It passed by those of the host's hops that the potential, corrected by the case's DFT results, put about 0.3 eV or more under their route's top. Hops in which atoms pass from site to site in a ring round the cell were left out. Each relaxed hop was traced from end to end, in steps that move no atom by more than about 1 Å, so a short one may have no points but its ends and its top. No frequencies were calculated. Each energy is a single point on 42 k-points, with a search for lower electronic states, extrapolated from a smearing of 0.15 eV. There the program solves a few k-points and interpolates to the rest, and the search's trials take a coarser mesh. The other methods are such single points on r²SCAN's deciding structures, on 42 k-points, scaled to their own volume of Cu: PBEsol (480 eV, lengths × 0.9964) and RPBE (480 eV, lengths × 1.0269). Lengths, charges and moments are r²SCAN's. A route is a chain of hops that carries Au on without end, at least partly along the named direction, and its migration barrier is its highest point over that defect's lowest form. A guest and its vacancy or extra atom travel together, within about half the cell's width, so routes on which they part are left out. Each activation energy counts from the lowest state in its own cell, so where the interface binds the mover it can have a higher one than the crystal and still carry more. An activation energy adds the cost of forming that defect from the lowest state of Au in the same cell, with the host's atoms taken from or given to the perfect crystal.", "known_errors": "In random cases without a gap, a second search, twice as hard and on another potential, changed the easiest direction's value by 0.03 eV on average (2% of the mean value), and by over 0.1 eV in 4 of 32, and the other direction's by 0.02 eV on average (1% of the mean value), and by over 0.1 eV in 3 of 32. In tests, mostly of metals' grain boundaries, a new search in a cell of about twice the area changed the easiest direction's value by 0.15 eV on average (8% of the mean value), and by over 0.1 eV in 7 of 12, and the other direction's by 0.13 eV on average (6% of the mean value), and by over 0.1 eV in 3 of 11. One ordered boundary or interface at 0 K isn't a real one, which is more disordered and has many routes.", "lab_check": "This sort missed its lab check, of activation energies along wires' interfaces. Differences between liners or caps were off by 0.39 eV, or 128% of their measured size. Real liners and caps are often amorphous, and ours are crystals.", "clean_interface": {"method": "r²SCAN", "surface_cells_of_wire_and_partner": [9, 1], "angle_between_their_shortest_lattice_vectors_deg": 0.0, "wire_strain_percent": 0, "partner_principal_strains_percent": [-0.3, -0.3], "wire_thickness_A": 14.0, "partner_thickness_A": 11.8, "wire_atoms_in_a_full_layer": 9, "wire_atoms_added_at_the_interface": -3, "wires_outer_layers": [{"atoms": 6, "spacing_from_the_partners_first_layer_A": 1.36}], "pairs_across_the_interface": {"Cu-N": {"shortest_A": 2.0, "within_2.44_A": {"pairs_per_nm2": 12.0, "mean_A": 2.01}}, "Cu-Si": {"shortest_A": 2.43, "within_2.92_A": {"pairs_per_nm2": 12.0, "mean_A": 2.51}}}, "work_of_parting_one_layer_within_the_wire_J_m2": 2.68, "found_by": "learned potentials' searches over translations and the number of the wire's atoms, with the lowest forms relaxed in r²SCAN. The orientation and termination were chosen, and the interface was kept sharp."}, "doubts": ["Some of these results are doubtful; see the notes after them."], "in_the_perfect_crystal": [{"defect": "Au on a site", "searched": {"PET-MAD": {"starts": 5, "forms": 1}, "r²SCAN": {"forms": 1}}, "forms": [{"form": "A", "Au": {"neighbours_A": {"Cu": [2.59, 2.59, 2.59, 2.6, 2.6, 2.6, 2.6, 2.6, 2.6, 2.6, 2.6, 2.6]}, "next_atom_beyond_those_A": 3.58, "Voronoi_volume_A3": 12.4, "from_the_nearest_Cu_site_A": 0.0, "Bader_charge_e": -0.59}, "over_the_lowest_form_eV": {"r²SCAN": 0.0}}], "lowest_form_over_the_lowest_state_of_Au_here_eV": {"r²SCAN": 0.0, "PBEsol": 0.0, "RPBE": 0.0}}, {"defect": "Au in place of Cu, with one Cu vacancy", "searched": {"PET-MAD": {"starts": 20, "forms": 8, "paths": 19}, "r²SCAN": {"forms": 2, "paths": 2, "further_tops_looked_at": 3}}, "forms": [{"form": "A", "Au": {"neighbours_A": {"Cu": [2.55, 2.55, 2.55, 2.55, 2.59, 2.59, 2.63, 2.63, 2.63, 2.63, 2.67]}, "next_atom_beyond_those_A": 3.47, "Voronoi_volume_A3": 13.5, "from_the_nearest_Cu_site_A": 0.12, "Bader_charge_e": -0.56}, "emptiest_Cu_site_before_it_was_emptied": {"neighbours_A": {"Cu": [2.53, 2.53, 2.53, 2.53, 2.53, 2.53, 2.53, 2.53, 2.53, 2.53, 2.53, 2.53]}, "next_atom_beyond_those_A": 3.58, "Voronoi_volume_A3": 11.4}, "nearest_atom_to_that_site_now_A": 2.41, "Au_to_that_A": 2.41, "over_the_lowest_form_eV": {"r²SCAN": 0.0}}, {"form": "B", "Au": {"neighbours_A": {"Cu": [2.58, 2.59, 2.59, 2.59, 2.59, 2.59, 2.59, 2.59, 2.6, 2.6, 2.6, 2.6]}, "next_atom_beyond_those_A": 3.58, "Voronoi_volume_A3": 12.3, "from_the_nearest_Cu_site_A": 0.02, "Bader_charge_e": -0.61}, "emptiest_Cu_site_before_it_was_emptied": {"neighbours_A": {"Cu": [2.53, 2.53, 2.53, 2.53, 2.53, 2.53, 2.53, 2.53, 2.53, 2.53, 2.53, 2.53]}, "next_atom_beyond_those_A": 3.58, "Voronoi_volume_A3": 11.4}, "nearest_atom_to_that_site_now_A": 2.49, "Au_to_that_A": 3.56, "over_the_lowest_form_eV": {"r²SCAN": 0.16}}], "lowest_form_over_the_lowest_state_of_Au_here_eV": {"r²SCAN": 0.99, "PBEsol": 1.1, "RPBE": 0.87}, "main_hops": [{"hop": 1, "between_forms": ["A", "B"], "atoms_that_move_A": [["Cu", 2.47]], "Cu_at_the_top": {"neighbours_A": {"Cu": [2.33, 2.33, 2.37, 2.37, 2.65, 2.69, 2.83], "Au": [2.7]}, "next_atom_beyond_those_A": 3.25, "Voronoi_volume_A3": 14.5, "Bader_charge_e": 0.12}, "top_over_its_two_ends_eV": {"r²SCAN": [0.81, 0.65]}, "top_over_the_lowest_form_eV": {"r²SCAN": 0.81}}, {"hop": 2, "between_forms": ["A", "A"], "atoms_that_move_A": [["Au", 2.3]], "Au_at_the_top": {"neighbours_A": {"Cu": [2.44, 2.44, 2.45, 2.45, 2.75, 2.75, 2.76, 2.76]}, "next_atom_beyond_those_A": 3.31, "Voronoi_volume_A3": 15.3, "Bader_charge_e": -0.45}, "top_over_its_two_ends_eV": {"r²SCAN": [0.81, 0.81]}, "top_over_the_lowest_form_eV": {"r²SCAN": 0.81}}], "lowest_route_in_any_direction": {"hops_in_a_repeat": 7, "repeat_A": 2.53, "highest_hop": 2, "migration_barrier_eV": {"r²SCAN": 0.81, "PBEsol": 0.83, "RPBE": 0.7}}}, {"defect": "Au as an interstitial, or on a site beside an interstitial Cu atom", "not_calculated": "The learned potential put this defect's forms, and any routes that it found, over 1 eV above another's."}], "at_the_interface": [{"defect": "Au on a site", "searched": {"PET-MAD": {"starts": 21, "forms": 5}, "r²SCAN": {"forms": 3}}, "forms": [{"form": "A", "Au": {"height_A": -2.63, "neighbours_A": {"Cu": [2.55, 2.55, 2.56, 2.57, 2.57, 2.59, 2.62, 2.62, 2.65, 2.66]}, "next_atom_beyond_those_A": 3.43, "Voronoi_volume_A3": 14.2, "from_the_nearest_Cu_site_A": 0.14, "Bader_charge_e": -0.51}, "over_the_lowest_form_eV": {"r²SCAN": 0.0}}, {"form": "B", "Au": {"height_A": -2.63, "neighbours_A": {"Cu": [2.49, 2.54, 2.55, 2.58, 2.59, 2.61, 2.63, 2.63, 2.64, 2.65, 2.67]}, "next_atom_beyond_those_A": 3.39, "Voronoi_volume_A3": 13.3, "from_the_nearest_Cu_site_A": 0.11, "Bader_charge_e": -0.56}, "over_the_lowest_form_eV": {"r²SCAN": 0.05}}], "lowest_form_over_the_lowest_state_of_Au_here_eV": {"r²SCAN": 0.0, "PBEsol": 0.0, "RPBE": 0.0}}, {"defect": "Au in place of Cu, with one Cu vacancy", "searched": {"PET-MAD": {"starts": 102, "forms": 69, "paths": 207}, "r²SCAN": {"forms": 12, "paths": 10, "further_tops_looked_at": 2}}, "forms": [{"form": "A", "Au": {"height_A": -2.34, "neighbours_A": {"Cu": [2.56, 2.57, 2.6, 2.6, 2.62, 2.62, 2.81, 2.82, 2.83, 3.0]}, "next_atom_beyond_those_A": 3.28, "Voronoi_volume_A3": 16.1, "from_the_nearest_Cu_site_A": 0.42, "Bader_charge_e": -0.43}, "emptiest_Cu_site_before_it_was_emptied": {"height_A": -0.68, "neighbours_A": {"N": [2.01]}, "next_atom_beyond_those_A": 2.46, "Voronoi_volume_A3": 12.8}, "nearest_atom_to_that_site_now_A": 2.12, "Au_to_that_A": 2.12, "over_the_lowest_form_eV": {"r²SCAN": 0.0}}, {"form": "B", "Au": {"height_A": -2.63, "neighbours_A": {"Cu": [2.52, 2.54, 2.57, 2.59, 2.6, 2.64, 2.65, 2.69, 2.7]}, "next_atom_beyond_those_A": 3.41, "Voronoi_volume_A3": 16.0, "from_the_nearest_Cu_site_A": 0.23, "Bader_charge_e": -0.47}, "emptiest_Cu_site_before_it_was_emptied": {"height_A": -2.75, "neighbours_A": {"Cu": [2.49, 2.49, 2.51, 2.51, 2.51, 2.51, 2.51, 2.51, 2.52, 2.56]}, "next_atom_beyond_those_A": 3.47, "Voronoi_volume_A3": 13.0}, "nearest_atom_to_that_site_now_A": 2.32, "Au_to_that_A": 2.32, "over_the_lowest_form_eV": {"r²SCAN": 0.1}}, {"form": "C", "Au": {"height_A": -2.63, "neighbours_A": {"Cu": [2.47, 2.56, 2.57, 2.59, 2.6, 2.61, 2.62, 2.63, 2.64, 2.67]}, "next_atom_beyond_those_A": 3.41, "Voronoi_volume_A3": 14.2, "from_the_nearest_Cu_site_A": 0.11, "Bader_charge_e": -0.54}, "emptiest_Cu_site_before_it_was_emptied": {"height_A": -2.68, "neighbours_A": {"Cu": [2.41, 2.51, 2.51, 2.53, 2.54, 2.55, 2.55, 2.56, 2.56, 2.56, 2.56]}, "next_atom_beyond_those_A": 3.48, "Voronoi_volume_A3": 12.3}, "nearest_atom_to_that_site_now_A": 2.28, "Au_to_that_A": 2.64, "over_the_lowest_form_eV": {"r²SCAN": 0.44}}, {"form": "D", "Au": {"height_A": -2.65, "neighbours_A": {"Cu": [2.48, 2.56, 2.57, 2.57, 2.6, 2.61, 2.61, 2.61, 2.66, 2.66]}, "next_atom_beyond_those_A": 3.43, "Voronoi_volume_A3": 14.1, "from_the_nearest_Cu_site_A": 0.04, "Bader_charge_e": -0.55}, "emptiest_Cu_site_before_it_was_emptied": {"height_A": -2.68, "neighbours_A": {"Cu": [2.41, 2.51, 2.51, 2.53, 2.54, 2.55, 2.55, 2.56, 2.56, 2.56, 2.56]}, "next_atom_beyond_those_A": 3.48, "Voronoi_volume_A3": 12.3}, "nearest_atom_to_that_site_now_A": 2.35, "Au_to_that_A": 2.57, "over_the_lowest_form_eV": {"r²SCAN": 0.46}}], "lowest_form_over_the_lowest_state_of_Au_here_eV": {"r²SCAN": 0.59, "PBEsol": 0.67, "RPBE": 0.53}, "main_hops": [{"hop": 1, "between_forms": ["one that isn't listed", "one that isn't listed"], "atoms_that_move_A": [["Cu", 2.4]], "Cu_at_the_top": {"height_A": -1.63, "neighbours_A": {"Cu": [2.33, 2.36, 2.43, 2.43, 2.62, 2.68], "N": [2.7], "Au": [2.74]}, "next_atom_beyond_those_A": 2.97, "Voronoi_volume_A3": 14.8, "Bader_charge_e": 0.17}, "top_over_the_lowest_form_eV": {"r²SCAN": 0.94}}, {"hop": 2, "between_forms": ["one that isn't listed", "one that isn't listed"], "atoms_that_move_A": [["Cu", 2.3]], "Cu_at_the_top": {"height_A": -2.75, "neighbours_A": {"Cu": [2.33, 2.33, 2.35, 2.37, 2.59, 2.66, 2.77]}, "next_atom_beyond_those_A": 3.15, "Voronoi_volume_A3": 14.8, "Bader_charge_e": 0.09}, "top_over_the_lowest_form_eV": {"r²SCAN": 0.95}}, {"hop": 3, "between_forms": ["C", "D"], "atoms_that_move_A": [["Au", 2.64]], "Au_at_the_top": {"height_A": -2.75, "neighbours_A": {"Cu": [2.41, 2.46, 2.53, 2.56, 2.65, 2.68, 2.79, 2.81]}, "next_atom_beyond_those_A": 3.15, "Voronoi_volume_A3": 15.3, "Bader_charge_e": -0.48}, "top_over_its_two_ends_eV": {"r²SCAN": [0.57, 0.55]}, "top_over_the_lowest_form_eV": {"r²SCAN": 1.01}}, {"hop": 4, "between_forms": ["C", "one that isn't listed"], "atoms_that_move_A": [["Cu", 2.48], ["Au", 0.98]], "Au_at_the_top": {"height_A": -2.29, "neighbours_A": {"Cu": [2.54, 2.54, 2.61, 2.62, 2.62, 2.63, 2.7, 2.77, 2.81, 2.82, 2.95], "Si": [3.07]}, "next_atom_beyond_those_A": 3.23, "Voronoi_volume_A3": 14.3, "Bader_charge_e": -0.56}, "top_over_the_lowest_form_eV": {"r²SCAN": 1.03}}], "lowest_route_along_[-101]": {"hops_in_a_repeat": 15, "repeat_A": {"[-101]": 7.58, "[1-21]": 0.0}, "highest_hop": 4, "migration_barrier_eV": {"r²SCAN": 1.03, "PBEsol": 1.03, "RPBE": 0.96}}, "lowest_route_along_[1-21]": {"hops_in_a_repeat": 15, "repeat_A": {"[-101]": 3.79, "[1-21]": 6.57}, "highest_hop": 4, "migration_barrier_eV": {"r²SCAN": 1.03, "PBEsol": 1.03, "RPBE": 0.96}}}, {"defect": "Au as an interstitial, or on a site beside an interstitial Cu atom", "searched": {"PET-MAD": {"starts": 180, "forms": 47, "paths": 535}, "r²SCAN": {"forms": 8, "paths": 4, "further_tops_looked_at": 20}}, "forms": [{"form": "A", "Au": {"height_A": -2.66, "neighbours_A": {"Cu": [2.56, 2.58, 2.58, 2.59, 2.59, 2.61, 2.64, 2.66, 2.67, 2.68, 2.68]}, "next_atom_beyond_those_A": 3.41, "Voronoi_volume_A3": 13.9, "from_the_nearest_Cu_site_A": 0.15, "Bader_charge_e": -0.53}, "Cu_atom_farthest_off_a_site": {"height_A": -1.2, "neighbours_A": {"N": [2.05], "Si": [2.23], "Cu": [2.27, 2.34, 2.49, 2.52, 2.66]}, "next_atom_beyond_those_A": 2.68, "Voronoi_volume_A3": 12.0, "from_the_nearest_Cu_site_A": 1.87}, "Au_to_that_A": 2.68, "host_atoms_well_off_their_sites": 1, "over_the_lowest_form_eV": {"r²SCAN": 0.0}}, {"form": "B", "Au": {"height_A": -2.64, "neighbours_A": {"Cu": [2.5, 2.56, 2.57, 2.58, 2.59, 2.62, 2.63, 2.64, 2.67, 2.68, 2.7]}, "next_atom_beyond_those_A": 3.16, "Voronoi_volume_A3": 13.3, "from_the_nearest_Cu_site_A": 0.09, "Bader_charge_e": -0.53}, "Cu_atom_farthest_off_a_site": {"height_A": -1.19, "neighbours_A": {"N": [1.95], "Cu": [2.32, 2.33, 2.34, 2.77, 2.77, 2.77], "Si": [2.63, 2.64, 2.64]}, "next_atom_beyond_those_A": 3.16, "Voronoi_volume_A3": 12.7, "from_the_nearest_Cu_site_A": 2.11}, "Au_to_that_A": 3.16, "host_atoms_well_off_their_sites": 1, "over_the_lowest_form_eV": {"r²SCAN": 0.04}}, {"form": "C", "Au": {"height_A": -0.77, "neighbours_A": {"N": [2.27], "Si": [2.41], "Cu": [2.47, 2.55, 2.57, 2.59, 2.61, 2.66, 2.69]}, "next_atom_beyond_those_A": 3.12, "Voronoi_volume_A3": 13.5, "from_the_nearest_Cu_site_A": 0.18, "Bader_charge_e": -0.61}, "Cu_atom_farthest_off_a_site": {"height_A": -1.19, "neighbours_A": {"N": [1.94], "Cu": [2.32, 2.33, 2.33]}, "next_atom_beyond_those_A": 2.62, "Voronoi_volume_A3": 12.9, "from_the_nearest_Cu_site_A": 2.11}, "Au_to_that_A": 3.61, "host_atoms_well_off_their_sites": 1, "over_the_lowest_form_eV": {"r²SCAN": 0.33}}, {"form": "D", "Au": {"height_A": -1.48, "neighbours_A": {"Si": [2.44], "Cu": [2.55, 2.59, 2.6, 2.6, 2.73, 2.77, 3.02, 3.03], "N": [3.02]}, "next_atom_beyond_those_A": 3.14, "Voronoi_volume_A3": 15.8, "from_the_nearest_Cu_site_A": 1.26, "Bader_charge_e": -0.63}, "Cu_atom_farthest_off_a_site": {"height_A": -1.21, "neighbours_A": {"N": [2.14], "Si": [2.25], "Cu": [2.28, 2.34, 2.44, 2.53, 2.55, 2.56, 2.67]}, "next_atom_beyond_those_A": 2.93, "Voronoi_volume_A3": 11.4, "from_the_nearest_Cu_site_A": 1.88}, "Au_to_that_A": 3.49, "host_atoms_well_off_their_sites": 2, "over_the_lowest_form_eV": {"r²SCAN": 1.43}}], "lowest_form_over_the_lowest_state_of_Au_here_eV": {"r²SCAN": 0.54, "PBEsol": 0.49, "RPBE": 0.31}, "main_hops": [{"hop": 1, "between_forms": ["D", "C"], "atoms_that_move_A": [["Cu", 3.96], ["Cu", 1.82], ["Au", 1.09]], "Au_at_the_top": {"height_A": -0.88, "neighbours_A": {"N": [2.43], "Cu": [2.47, 2.58, 2.59, 2.59, 2.6, 2.63, 2.67, 2.82], "Si": [2.53]}, "next_atom_beyond_those_A": 3.21, "Voronoi_volume_A3": 13.9, "Bader_charge_e": -0.5}, "top_over_its_two_ends_eV": {"r²SCAN": [0.68, 1.78]}, "top_over_the_lowest_form_eV": {"r²SCAN": 2.11}}], "lowest_route_along_[-101]": {"hops_in_a_repeat": 13, "repeat_A": {"[-101]": 3.79, "[1-21]": 6.57}, "highest_hop": 1, "migration_barrier_eV": {"r²SCAN": 2.11, "PBEsol": 2.33, "RPBE": 1.66}}, "lowest_route_along_[1-21]": {"hops_in_a_repeat": 13, "repeat_A": {"[-101]": 3.79, "[1-21]": 6.57}, "highest_hop": 1, "migration_barrier_eV": {"r²SCAN": 2.11, "PBEsol": 2.33, "RPBE": 1.66}}}], "result": {"in the perfect crystal": {"carried_in_r²SCAN_by": "Au in place of Cu, with one Cu vacancy", "activation_energy_eV": {"r²SCAN": 1.79, "PBEsol": 1.93, "RPBE": 1.57}}, "along [-101]": {"carried_in_r²SCAN_by": "Au in place of Cu, with one Cu vacancy", "activation_energy_eV": {"r²SCAN": 1.62, "PBEsol": 1.71, "RPBE": 1.49}}, "along [1-21]": {"carried_in_r²SCAN_by": "Au in place of Cu, with one Cu vacancy", "activation_energy_eV": {"r²SCAN": 1.62, "PBEsol": 1.71, "RPBE": 1.49}}, "segregation_energy_eV_negative_if_bound": {"r²SCAN": -0.24, "PBEsol": -0.21, "RPBE": -0.21}, "easiest_top_over_the_lowest_state_in_the_perfect_crystal_eV": {"r²SCAN": 1.38, "PBEsol": 1.5, "RPBE": 1.28}, "easiest_direction_less_the_perfect_crystal_eV": {"r²SCAN": -0.18, "PBEsol": -0.23, "RPBE": -0.07}, "agreement": "The methods agree on the sign. In r²SCAN, PBEsol and RPBE the activation energy is lower along the interface. They span 0.16 eV, or 70% of the largest.", "with_the_segregation_energy_counted": {"about": "That difference plus the segregation energy is the change in the activation energy of the flux of Au, while it's dilute and in equilibrium with the perfect crystal. A strongly bound one soon fills its sites, and then gains less.", "easiest_direction_less_the_perfect_crystal_eV": {"r²SCAN": -0.41, "PBEsol": -0.43, "RPBE": -0.28}, "agreement": "The methods agree on the sign. In r²SCAN, PBEsol and RPBE that flux has a lower activation energy along the interface. They span 0.15 eV, or 35% of the largest."}, "log10_rates": {"about": "The common logarithm of (kT/h) exp(−E/kT), per second, with that activation energy as E. The prefactor is assumed, and entropies and correlation are left out, so it may be off by a few powers of ten.", "at_100_C": {"easiest direction": {"r²SCAN": -9.0, "PBEsol": -10.2, "RPBE": -7.2, "spread": 3.0}, "perfect crystal": {"r²SCAN": -11.3, "PBEsol": -13.2, "RPBE": -8.3, "spread": 4.9}}, "at_400_C": {"easiest direction": {"r²SCAN": 1.0, "PBEsol": 0.3, "RPBE": 2.0, "spread": 1.7}, "perfect crystal": {"r²SCAN": -0.3, "PBEsol": -1.3, "RPBE": 1.4, "spread": 2.7}}}}, "structures": {"of": "Au in place of Cu, with one Cu vacancy, at the interface, relaxed in r²SCAN", "cell_A": [[7.5849, 0.0, 0.0], [-3.7924, 6.5687, 0.0], [0.0, 0.0, 25.8632]], "interface_at_z_A": 12.93, "symbols": "Si Si Si N N N N Si Si Si N N N N Cu Cu Cu Cu Cu Cu Cu Cu Cu Si Si Si N N N N Si Si Si N N N N Si Si Si N N N N Si Si Si N N N N Si Si Si N N N N Si Si Si N N N N Cu Cu Cu Cu Cu Cu Cu Cu Cu Cu Cu Cu Cu Cu Cu Cu Cu Cu Cu Cu Cu Cu Cu Cu Cu Cu Cu Cu Cu Cu Cu Cu Cu Cu Cu Cu Cu Cu Cu Cu Cu Cu Cu Cu Cu Cu Cu Cu Cu Au", "lowest_form_A": [[0.22, 2.67, 22.4], [1.38, 5.42, 22.4], [-1.58, 5.06, 22.4], [0.01, 4.39, 22.44], [6.22, 1.98, 22.35], [2.78, 4.4, 22.35], [2.4, 0.21, 22.35], [3.6, 3.95, 23.8], [2.38, 1.15, 23.8], [5.42, 1.49, 23.8], [3.8, 2.2, 23.8], [-2.41, 4.61, 23.84], [1.02, 2.18, 23.84], [1.41, 6.37, 23.84], [2.53, 3.04, 25.83], [1.3, 5.21, 25.47], [3.7, 0.68, 25.83], [5.16, 2.87, 25.83], [3.75, 5.14, 25.85], [6.37, 0.77, 25.85], [0.07, 2.86, 25.47], [-1.35, 5.09, 25.47], [1.28, 0.68, 25.85], [0.22, 2.66, 13.6], [1.37, 5.49, 13.64], [-1.64, 5.04, 13.6], [-0.0, 4.4, 13.48], [6.19, 2.06, 13.66], [2.75, 4.52, 13.68], [2.4, 0.2, 13.6], [3.56, 3.96, 15.06], [2.4, 1.18, 15.05], [5.35, 1.56, 15.09], [3.77, 2.24, 14.99], [-2.41, 4.62, 15.11], [1.01, 2.2, 15.09], [1.34, 6.41, 15.13], [0.19, 2.69, 16.54], [1.38, 5.44, 16.56], [-1.58, 5.09, 16.55], [-0.0, 4.4, 16.52], [6.19, 1.98, 16.55], [2.78, 4.43, 16.55], [2.38, 0.25, 16.53], [3.59, 3.93, 18.0], [2.4, 1.18, 17.99], [5.37, 1.53, 18.0], [3.79, 2.21, 17.99], [-2.41, 4.64, 18.01], [1.0, 2.19, 18.0], [1.4, 6.37, 18.02], [0.2, 2.68, 19.47], [1.39, 5.42, 19.47], [-1.58, 5.08, 19.46], [0.0, 4.39, 19.47], [6.2, 1.97, 19.46], [2.79, 4.41, 19.46], [2.38, 0.24, 19.45], [3.6, 3.92, 20.9], [2.41, 1.17, 20.9], [5.38, 1.51, 20.91], [3.8, 2.2, 20.93], [-2.4, 4.62, 20.92], [1.01, 2.19, 20.92], [1.41, 6.36, 20.93], [3.8, 2.18, 1.99], [2.5, 4.39, 1.97], [1.26, 6.54, 1.95], [-1.22, 2.2, 1.97], [-2.51, 4.36, 1.96], [0.01, -0.01, 2.01], [1.27, 2.19, 1.95], [0.01, 4.37, 1.68], [-1.26, 6.51, 1.97], [5.08, 1.43, 4.01], [3.8, 3.63, 4.02], [2.53, 5.81, 4.04], [0.02, 1.44, 4.04], [-1.24, 3.64, 3.99], [-2.52, 5.81, 4.04], [2.53, 1.43, 4.02], [1.26, 3.63, 3.99], [0.01, 5.79, 3.99], [0.02, 2.89, 6.09], [-1.24, 5.07, 6.08], [1.27, 0.69, 6.09], [2.53, 2.89, 6.08], [1.27, 5.07, 6.1], [3.81, 0.69, 6.07], [5.07, 2.89, 6.06], [3.8, 5.07, 6.1], [6.34, 0.69, 6.08], [1.27, 2.14, 8.15], [0.02, 4.32, 8.18], [2.53, -0.06, 8.14], [3.81, 2.15, 8.12], [2.53, 4.33, 8.19], [5.07, -0.04, 8.13], [6.32, 2.13, 8.14], [-2.52, 4.34, 8.13], [0.01, -0.06, 8.16], [2.6, 1.37, 10.17], [0.01, 5.79, 10.18], [5.04, 1.42, 10.23], [3.85, 3.59, 10.22], [2.52, 5.8, 10.25], [-0.04, 1.37, 10.2], [-1.29, 3.61, 10.18], [-2.5, 5.79, 10.27], [6.27, 0.63, 12.27], [5.13, 2.99, 12.26], [3.9, 5.08, 12.24], [1.22, 1.01, 12.21], [3.81, 0.59, 12.24], [1.28, 3.53, 10.59]], "top_of_the_easiest_route_A": [[0.22, 2.67, 22.4], [1.38, 5.42, 22.4], [-1.58, 5.06, 22.4], [0.01, 4.39, 22.44], [6.22, 1.98, 22.35], [2.78, 4.4, 22.35], [2.4, 0.21, 22.35], [3.6, 3.95, 23.8], [2.38, 1.15, 23.8], [5.42, 1.49, 23.8], [3.8, 2.2, 23.8], [-2.41, 4.61, 23.84], [1.02, 2.18, 23.84], [1.41, 6.37, 23.84], [2.53, 3.04, 25.83], [1.3, 5.21, 25.47], [3.7, 0.68, 25.83], [5.16, 2.87, 25.83], [3.75, 5.14, 25.85], [6.37, 0.77, 25.85], [0.07, 2.86, 25.47], [-1.35, 5.09, 25.47], [1.28, 0.68, 25.85], [0.32, 2.61, 13.6], [1.4, 5.42, 13.6], [-1.56, 5.0, 13.62], [0.06, 4.33, 13.5], [6.28, 2.03, 13.62], [2.78, 4.39, 13.64], [2.64, 0.12, 13.68], [3.64, 3.91, 15.07], [2.51, 1.13, 15.08], [5.46, 1.51, 15.04], [3.87, 2.2, 14.99], [-2.37, 4.62, 15.12], [1.09, 2.13, 15.1], [1.48, 6.36, 15.08], [0.25, 2.65, 16.54], [1.44, 5.41, 16.54], [-1.53, 5.07, 16.56], [0.06, 4.37, 16.5], [6.26, 1.95, 16.53], [2.84, 4.38, 16.54], [2.47, 0.22, 16.56], [3.64, 3.91, 18.0], [2.45, 1.16, 18.01], [5.42, 1.5, 17.98], [3.84, 2.19, 17.99], [-2.37, 4.62, 18.01], [1.04, 2.17, 18.01], [1.45, 6.35, 17.99], [0.23, 2.67, 19.46], [1.42, 5.41, 19.46], [-1.55, 5.07, 19.47], [0.03, 4.38, 19.46], [6.24, 1.96, 19.45], [2.82, 4.4, 19.45], [2.42, 0.22, 19.46], [3.61, 3.91, 20.91], [2.42, 1.17, 20.91], [5.4, 1.5, 20.9], [3.81, 2.2, 20.93], [-2.39, 4.62, 20.92], [1.02, 2.19, 20.93], [1.42, 6.35, 20.92], [3.74, 2.2, 1.99], [2.44, 4.42, 1.96], [1.21, 6.57, 1.96], [-1.28, 2.21, 1.98], [-2.56, 4.38, 1.96], [-0.04, 0.01, 2.02], [1.21, 2.21, 1.95], [-0.05, 4.38, 1.67], [-1.31, 6.53, 1.97], [4.97, 1.46, 4.03], [3.68, 3.67, 4.03], [2.42, 5.85, 4.05], [-0.1, 1.47, 4.04], [-1.35, 3.67, 4.01], [-2.62, 5.84, 4.05], [2.42, 1.46, 4.02], [1.14, 3.67, 3.99], [-0.09, 5.82, 4.0], [-0.15, 2.94, 6.1], [-1.4, 5.12, 6.1], [1.1, 0.74, 6.1], [2.37, 2.94, 6.08], [1.11, 5.11, 6.12], [3.64, 0.73, 6.07], [4.91, 2.94, 6.08], [3.63, 5.12, 6.12], [6.16, 0.74, 6.12], [1.06, 2.18, 8.15], [-0.19, 4.37, 8.18], [2.31, 0.03, 8.13], [3.6, 2.21, 8.11], [2.32, 4.38, 8.24], [4.85, 0.02, 8.17], [6.14, 2.2, 8.17], [-2.73, 4.42, 8.15], [-0.24, 0.02, 8.19], [2.37, 1.51, 10.18], [0.9, 3.44, 10.28], [-0.37, 5.82, 10.17], [4.84, 1.51, 10.18], [3.64, 3.65, 10.22], [-1.51, 3.66, 10.19], [-2.81, 5.98, 10.2], [2.45, 2.97, 12.24], [6.85, 1.31, 11.68], [5.09, 2.92, 12.29], [4.06, 5.11, 12.29], [1.46, 0.77, 12.27], [4.04, 0.52, 12.26], [2.12, 5.75, 10.64]]}, "notes_on_the_results": {"doubts": ["For Au as an interstitial, or on a site beside an interstitial Cu atom, at the interface: its highest hop along [-101] moves 3 atoms at once, by 6.9 Å in all, in a cell only 7.6 Å wide, so its barrier may depend on that width.", "For Au as an interstitial, or on a site beside an interstitial Cu atom, at the interface: its highest hop along [1-21] moves 3 atoms at once, by 6.9 Å in all, in a cell only 7.6 Å wide, so its barrier may depend on that width."]}, "run_times": ["search for forms and paths on the learned potential PET-MAD, 21 runs (107 to 117 atoms): 2 to 2,734 s each on 8 vCPUs (AMD EPYC, Intel Xeon).", "search for forms and paths on the learned potential PET-MAD, 2 runs (115 to 117 atoms): 609 to 3,815 s each on 16 vCPUs (Intel Xeon).", "force constants on the learned potential PET-MAD, from which DFT's optimiser starts, 13 runs (115 to 117 atoms): 52 to 314 s each on 8 vCPUs (AMD EPYC, Intel Xeon).", "r²SCAN relaxations of forms, paths and saddles in the DFT code, 20 runs (115 to 117 atoms): 9 to 159 s each on one H100.", "r²SCAN single point, with a search for lower electronic states, in the DFT code, 21 runs (107 to 117 atoms): 30 to 49 s each on one H100.", "PBEsol stresses of the perfect crystal, for its lattice, in the DFT code (1 atoms): 4 s on 16 vCPUs (AMD EPYC).", "PBEsol single point, with a search for lower electronic states, in the DFT code, 13 runs (107 to 117 atoms): 20 to 30 s each on one H100.", "RPBE stresses of the perfect crystal, for its lattice, in the DFT code (1 atoms): 5 s on 16 vCPUs (AMD EPYC).", "RPBE single point, with a search for lower electronic states, in the DFT code, 13 runs (107 to 117 atoms): 20 to 29 s each on one H100.", "r²SCAN single point, with a search for lower electronic states, in the DFT code (116 atoms): 39 s on one H200.", "PBEsol single point, with a search for lower electronic states, in the DFT code (116 atoms): 24 s on one H200.", "RPBE single point, with a search for lower electronic states, in the DFT code (116 atoms): 19 s on one H200.", "r²SCAN relaxations of forms, paths and saddles in the DFT code, 6 runs (107 to 108 atoms): 215 to 519 s each on 8 vCPUs (AMD EPYC 9755)."]}